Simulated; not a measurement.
{"formula": "NdRhSi2", "space_group": "Cmcm", "property": "Bader charges", "method": {"name": "r²SCAN, with Bader's analysis of the density", "program": "our DFT code", "known_error": "In our tests on ten compounds of lanthanides with 4f in the core, our DFT code's charge on the lanthanide was 0.03 to 0.08 e higher than VASP's, and no other element's differed by more."}, "notes": ["Sites are numbered by element in the order of the structure's list, and are given only where an element's atoms differ by 0.05 e or more.", "A Bader charge is not an oxidation state: in a salt it's usually smaller, and in an alloy it also counts how the atoms share the space.", "Our own script averages the atoms' charges, and gives any maximum of the density on a bond between two like atoms of a non-metal or metalloid to those atoms.", "Electrons between the atoms, as in an electride, count as an atom's unless the density has a maximum there.", "The remaining notes are on the crystal's structure and ground state.", "Nd is calculated as trivalent, with its 4f electrons held in the core, so their moment and levels are left out. Its PAW file is pslibrary's, regenerated with an added f projector that was set by agreement with VASP."], "values": {"mean_charges_e": {"Nd": 1.57, "Rh": -1.5, "Si": -0.03}, "charges_of_unlike_sites_e": {"Si1": -0.56, "Si2": 0.49}, "mean_basin_volumes_Å3": {"Nd": 19.3, "Rh": 20.8, "Si": 17.2}}, "structure": {"cell": {"a": 4.26, "b": 16.739, "c": 4.175}, "sites": [["Nd", "4c", 0, 0.1052, 0.25], ["Rh", "4c", 0, 0.3198, 0.25], ["Si", "4c", 0, 0.4602, 0.25], ["Si", "4c", 0, 0.7505, 0.25]], "relaxed_in": "r²SCAN", "starting_structure": "a calculated one from the Materials Project"}, "ground_state": {"method": "r²SCAN", "program": "our DFT code", "energy_above_hull_meV_per_atom": 6, "magnetic_order_without_4f_moments": "none"}, "run_times": {"this_property": ["Our DFT code, r²SCAN single point with Bader charges (8 atoms, 576 k-points): 28 s on 4 vCPUs (AMD EPYC)."]}}